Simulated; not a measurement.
{"property": "XPS core-level shifts at a defect", "host": "zinc-blende ZnSe", "formula": "ZnSe", "space_group": "F-43m", "defect": "Li on a site of Zn next to a vacancy of Zn", "symbol": "Li_Zn–v_Zn(-1)", "charge": -1, "series": ["Core-level shifts of Li in zinc-blende ZnSe", "Core-level shifts of the host's atoms around a guest on a site of Zn next to a vacancy of Zn in zinc-blende ZnSe"], "method": "Every value is calculated by DFT, and not measured, in the plane-wave PAW program VASP 6.6.1. The cell has 216 sites, on a lattice from r²SCAN in our DFT code, with one mean-value k-point, a cutoff of 320 eV, a finer grid for the density than usual and the PAW files Li_GW, Se_GW and Zn. The start is the lowest state of this charge in an earlier search of many sites, shapes and spins, in r²SCAN and HSE06. Its relaxation is in the meta-GGA r²SCAN, as a closed shell. That state's bonds, charges and core levels are used to choose at most three atoms, within 5.5 Å of the defect. On that structure, r²SCAN, the screened hybrid HSE06 and the GGA PBEsol give each one's binding energy as the difference of two total energies (ΔSCF), without and with a whole core hole. Its electron leaves the cell, the valence electrons relax, and the atoms and the other core electrons are held. The hole has no spin, and there is no spin–orbit coupling. Such an energy holds a constant of the PAW file, so only its shift is given, from a reference in the same supercell. Our own code aligns each cell with the perfect one by its far atoms' core levels, and takes out the potential of a charged defect's images, as Kumagai and Oba's point charges (Phys. Rev. B 89, 195205) in the crystal's calculated static permittivity. Bader charges are from critic2, with the smooth valence density summed in the whole density's basins, so they can differ from all-electron ones. The warm-ups start from neutral atoms' density, which in a charged cell draws a harmless warning from VASP's mixer (BRMIX).", "definitions": "A positive shift is to a higher binding energy. It's that between two peaks of one sample, with one Fermi level, in the limit of few defects. A defect that moves the Fermi level also moves all the peaks together, which isn't counted. A charged defect's own potential is counted, with no screening by free carriers or by a nearby defect of the other sign. The initial-state part is from the Kohn–Sham core level in the ground state, and the screening part is the rest, which is negative where the electrons screen the hole better than at the reference. The final state is the one that an SCF with a closed shell reached, and there are no satellites, widths or intensities. Few atoms lie beside a dilute defect, so a shift doesn't show that its peak could be seen. A small v is a vacancy.", "lab_check": "This method missed its lab check, whose mark was a mean miss of 25%. On 36 shifts of a host's atom with one or two known bonds changed, r²SCAN's mean miss was 0.63 eV, or 56% of the measured shifts' mean size (59% in HSE06 and 52% in PBEsol). Of the 34 that were measured at 0.3 eV or more, it gave 33 the right sign and 1 almost no shift, but it gave the smaller shift of Si–H in silicon the wrong sign. All are lines of O, C, Si, Ge or As, so no metal's line was checked, and none was measured at a lone defect in a bulk crystal. They are of the same bond at a surface, at an interface or in a film, where its strain, screening and charge differ. Our shift was too large in 13 of the 14 where our defect was charged (mostly O–H), and too small in 15 of the 22 where it was neutral. On 6 shifts between two forms of a guest, mostly in heavily doped or implanted samples, r²SCAN's mean miss was 2.55 eV (89%), with every sign right. Most of that miss is from two shifts in SiO₂ between forms of opposite charge, which it made about 2.5 times too large.", "known_error": "In our tests in r²SCAN, a cell about twice as large moved 35 shifts at 16 charged defects by a mean 0.02 eV (1.5% of their mean size) and at most 0.08, and 12 shifts at 6 neutral ones by a mean 0.04 eV (6%) and at most 0.15, at a deep defect in silicon. A cutoff of 600 eV with harder PAW files for the light elements moved 20 shifts by a mean 0.01 eV (0.7%). Like atoms' core levels in the perfect cells differ by up to 0.04 eV, and mostly by under 0.01, so a shift of under 0.1 eV means little. Searching 61 defects again, with three times the random moves, found a lower state at 7 of their 183 stable charges (4%).", "lines": [{"line": "Li 1s", "atom": "Li1", "which": "the defect's own Li", "neighbours_in_r²SCAN": "4 Se at 2.44 to 3.13 Å", "Bader_charge_in_r²SCAN_e": 0.86, "against": "the line of Li_Zn(-1) in the same crystal", "shift_eV": {"r²SCAN": 0.88, "HSE06": 0.92, "PBEsol": 0.85}, "agreement_between_methods": "The three methods agree on the sign. They span 0.07 eV, or 8% of their mean size.", "parts_in_r²SCAN_eV": {"initial_state": 0.72, "screening": 0.16}, "alignment_and_images_included_in_r²SCAN_eV": -0.03, "reference_sites_in_r²SCAN": [{"neighbours": "4 Se at 2.47 Å", "Bader_charge_e": 0.84}]}, {"line": "Se 3d", "atom": "Se2", "which": "the Se whose bonds the defect changes most, or one of several such, which is on or near a site of its own, 1.9 Å from the nearest part of the defect", "neighbours_in_r²SCAN": "1 Se at 2.43 Å and 2 Zn at 2.49 Å", "Bader_charge_in_r²SCAN_e": -0.38, "against": "the line of Se in the perfect crystal", "note": "With the hole the lowest empty level lies only 0.19 eV in r²SCAN and 0.16 eV in PBEsol above the highest filled one, at this k-point, and the far atoms feel only part of the charge that they do of a hole in the perfect crystal (66% in r²SCAN and 59% in PBEsol). So some charge may have fallen towards that hole, or another final state may lie close by, and this shift is less sure.", "shift_eV": {"r²SCAN": 0.19, "HSE06": 0.31, "PBEsol": 0.1}, "agreement_between_methods": "The three methods don't settle the sign, as at least one is within 0.1 eV of zero. They span 0.21 eV, or 105% of their mean size.", "parts_in_r²SCAN_eV": {"initial_state": 0.42, "screening": -0.23}, "alignment_and_images_included_in_r²SCAN_eV": -0.28, "reference_sites_in_r²SCAN": [{"neighbours": "4 Zn at 2.45 Å", "Bader_charge_e": -0.8}]}, {"line": "Zn 2p", "atom": "Zn17", "which": "the Zn whose bonds the defect changes most, or one of several such, which is on or near a site of its own, 4.4 Å from the nearest part of the defect", "neighbours_in_r²SCAN": "3 Se at 2.37 to 2.40 Å", "Bader_charge_in_r²SCAN_e": 0.77, "against": "the line of Zn in the perfect crystal", "shift_eV": {"r²SCAN": 0.38, "HSE06": 0.41, "PBEsol": 0.32}, "agreement_between_methods": "The three methods agree on the sign. They span 0.09 eV, or 24% of their mean size.", "parts_in_r²SCAN_eV": {"initial_state": 0.35, "screening": 0.03}, "alignment_and_images_included_in_r²SCAN_eV": -0.27, "reference_sites_in_r²SCAN": [{"neighbours": "4 Se at 2.45 Å", "Bader_charge_e": 0.8}]}], "structure_in_r²SCAN": {"shape": "One Li lies on a 4-fold site of Zn, with 4 Se at 2.44 to 3.13 Å. A 4-fold site of Zn is empty, 3.90 Å from the Li. Of the host's other atoms, these have drawn together: Se–Se from 4.01 to 2.43 Å. Of the host's other atoms, these have drawn apart: Zn–Se from 2.45 to 3.68 Å.", "largest_force_eV_per_Å": 0.02, "nearest_and_most_shifted_atoms": {"columns": "atom, x, y and z (Å from the defect's middle), Bader charge (e), and initial-state shift (eV; Li 1s, Se 3d and Zn 2p) from its own site in the perfect crystal, or for one of the defect's own atoms from its reference", "rows": ["Li1 -0.041 -1.379 -1.380 +0.86 +0.72", "Se2 1.547 2.225 2.226 -0.38 +0.42", "Se3 1.594 0.503 0.505 -0.44 +0.37", "Se4 -1.327 0.023 2.713 -0.76 -1.11", "Se5 -1.330 2.715 0.022 -0.76 -1.11", "Se6 -1.395 0.016 -2.857 -0.92 -0.89", "Se7 -1.393 -2.858 0.016 -0.92 -0.89", "Se8 1.442 -2.809 -2.808 -0.91 -0.68", "Zn9 -2.753 -1.431 1.448 +0.79 -0.68", "Zn10 -2.755 1.449 -1.432 +0.79 -0.68", "Zn11 -0.068 -1.403 4.149 +0.79 -0.52", "Zn12 -0.070 4.150 -1.403 +0.79 -0.52", "Zn13 -2.791 1.264 4.107 +0.79 -0.46", "Zn14 -2.793 4.108 1.264 +0.79 -0.46", "Zn15 2.918 4.074 1.272 +0.78 -0.16", "Zn16 2.918 1.271 4.075 +0.78 -0.16", "Zn17 -0.308 4.472 4.473 +0.77 +0.35"]}, "references": {"Li_Zn(-1)": "One Li lies on a 4-fold site of Zn, with 4 Se at 2.47 Å."}, "primitive_cell_Å": ["2.8333 -2.8333 0.0000", "-2.8333 0.0000 -2.8333", "2.8333 2.8333 0.0000"], "supercell_matrix": [[-3, 0, 3], [-3, 0, -3], [-3, -6, -3]], "nearest_image_Å": 17}, "run_times": ["r²SCAN relaxation in VASP, with core levels and a triplet's single point, 2 runs (215 to 216 atoms): 2,788 to 2,790 s each on 16 vCPUs (AMD EPYC).", "r²SCAN relaxation of the perfect cell in VASP, with core levels (216 atoms): 1,270 s on 16 vCPUs (AMD EPYC).", "r²SCAN single point in VASP, and its Bader charges in critic2, 3 runs (215 to 216 atoms): 962 to 1,218 s each on 16 vCPUs (AMD EPYC, Intel Xeon).", "r²SCAN single points without a core hole and with each, in VASP, from a semilocal warm-up, 4 runs (215 to 216 atoms): 1,303 to 3,935 s each on 16 vCPUs (AMD EPYC, Intel Xeon).", "HSE06 single point without a core hole, in VASP, from a semilocal warm-up, 3 runs (215 to 216 atoms): 4,771 to 6,090 s each on 16 vCPUs (AMD EPYC, Intel Xeon).", "HSE06 single point with a core hole, in VASP, from a semilocal warm-up, 6 runs (215 to 216 atoms): 5,261 to 7,164 s each on 16 vCPUs (AMD EPYC, Intel Xeon).", "PBEsol single points without a core hole and with each, in VASP, from a semilocal warm-up, 4 runs (215 to 216 atoms): 960 to 1,776 s each on 16 vCPUs (AMD EPYC, Intel Xeon).", "PBEsol single point without a core hole, in VASP, from a semilocal warm-up (216 atoms): 450 s on 16 vCPUs (AMD EPYC)."]}